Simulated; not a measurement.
{"formula": "LaAuGe0.5Sn0.5", "space_group": "P6_3mc", "property": "random alloy", "of": {"alloy": "LaAuGe1-xSnx", "x": 0.5}, "method": {"name": "r²SCAN on a special quasirandom cell of 60 atoms, at 0 K and without the entropy of mixing", "program": "The DFT code, and icet 4.0 for the arrangement", "known_error": "We have no test on such alloys, and in our tests on eight alloys of two metals, the mixing energy missed the measured or fitted one by 17 meV per atom on average, and by 48 in Cu–Au."}, "notes": ["Neither end member was found to have moments, and the cell was calculated without spin.", "The distances are means over each shared site's 3 nearest atoms.", "r²SCAN puts grey tin, the reference for Sn, about 0.1 eV per atom too far below white tin, the metal (against the real difference in Mehl et al., arXiv:2010.07168). So a metal's formation energy can be about 0.1 eV too high for each Sn atom, as our fit to measured intermetallics also finds, with a wide scatter. That changes its energy above the hull only where elemental Sn is a competing phase."], "structure": {"cell": {"a": 4.619, "c": 8.189}, "sites": [["La", "2a", 0, 0, 0], ["Au", "2b", "1/3", "2/3", 0.2265], [{"Ge": 0.5, "Sn": 0.5}, "2b", "1/3", "2/3", 0.7751]], "relaxed_in": "r²SCAN", "starting_structure": "one between the relaxed LaAuGe and LaAuSn, both begun in the structure of LaAuGe, which is a measured one from the Crystallography Open Database"}, "values": {"mixing_energy_meV_per_atom": 11.7, "interaction_parameter_eV_per_shared_site": 0.14, "formation_energy_eV_per_atom": -0.955, "density_g_per_cm3": 9.47, "volume_Å3_per_atom": 25.22, "volume_above_vegards_law_percent": 0.3, "mean_nearest_neighbour_distances_Å": {"Au–Ge": 2.64, "Au–Sn": 2.76}}, "ground_state": {"method": "r²SCAN", "program": "dft", "energy_above_hull_meV_per_atom": 12}, "notes_on_the_results": {"notes": ["The mixing energy takes the end members on the cell's own k-points, and would be 11.7 meV per atom with them on their usual meshes. In our tests on small cells of metals, the k-points left errors of up to 4 meV per atom in the mixing energy.", "The structure is the supercell's average, in LaAuGe's symmetry, and the atoms lie up to 0.40 Å from its sites. A learned potential took the relaxation's first steps, and DFT finished it.", "The formation energy is relative to double hcp La, fcc Au, diamond Ge and grey Sn."]}, "run_times": {"this_property": ["r²SCAN single point, 6 runs (6 atoms): from 9 s (75 k-points, spin-polarised) to 18 s (726 k-points) on 4 vCPUs, summing to 72 s.", "r²SCAN relaxation, 2 runs (6 atoms): 19 s (144 k-points, 6 steps) and 23 s (405 k-points, 7 steps) on 4 vCPUs.", "r²SCAN relaxation (6 atoms, 726 k-points, 6 steps): 11 s on 16 vCPUs (AMD EPYC).", "r²SCAN single point with band energies, 3 runs (6 atoms, 405 k-points): from 15 s (bands at 25 k-points) to 29 s (bands at 147 k-points) on 4 vCPUs, summing to 61 s.", "r²SCAN single point with band energies (6 atoms, 405 k-points, bands at 417 k-points): 13 s on 16 vCPUs (AMD EPYC).", "r²SCAN single point with density of states (6 atoms, 196 k-points, 1,568-point k-mesh for the density of states): 18 s on 4 vCPUs (Intel Xeon).", "r²SCAN+SOC single point with density of states (6 atoms, 196 k-points, 1,568-point k-mesh for the density of states): 23 s on 16 vCPUs (AMD EPYC).", "r²SCAN+SOC single point with band energies (6 atoms, 196 k-points, bands at 11 k-points): 39 s on 4 vCPUs (Intel Xeon).", "The learned potential PET-MAD, first guess at the structure, which DFT may not use (6 atoms): 12 s on 4 vCPUs (AMD EPYC).", "r²SCAN single point, 6 runs (6 atoms): from 5 s (320 k-points, light settings) to 11 s (726 k-points) on 4 vCPUs (AMD EPYC), summing to 44 s.", "r²SCAN single point, 3 runs: from 25 s (6 atoms, 640 k-points) to 2.4 min (60 atoms, 64 k-points) on 16 vCPUs, summing to 3.4 min.", "r²SCAN relaxation, 2 runs (6 atoms, 7 steps): 11 s (144 k-points) and 13 s (320 k-points) on 4 vCPUs (AMD EPYC).", "r²SCAN relaxation (60 atoms, 36 k-points, 7 steps): 4.4 min on 16 vCPUs (AMD EPYC).", "r²SCAN single point with band energies, 2 runs (6 atoms, 320 k-points): 7 s (bands at 11 k-points) and 12 s (bands at 128 k-points) on 4 vCPUs (AMD EPYC).", "r²SCAN single point with band energies (6 atoms, 320 k-points, bands at 384 k-points): 8 s on 16 vCPUs (Intel Xeon).", "The learned potential PET-MAD, relaxations of the shaken end members, with the choice of their supercell, 2 runs: 1.7 min (60 atoms) and 2.3 min (96 atoms) on 4 vCPUs (AMD EPYC).", "HSE06 single point with band energies, 2 runs (6 atoms, 144 k-points, bands at 5 k-points): 26 to 31 s each on 16 vCPUs (AMD EPYC).", "icet and the learned potential PET-MAD, search for a special quasirandom structure, and its relaxation to start DFT from (60 atoms): 31 s on 4 vCPUs (AMD EPYC).", "Together these used 3.2 vCPU-hours.", "Of these, the runs added for a random alloy's supercell (methods run: r²SCAN, a learned potential, HSE06) used 3.1 vCPU-hours.", "A calculation may also rest on runs that weren't added for it.", "Its runs, timed or not, include those on its pure end members."]}}